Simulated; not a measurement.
{"formula": "Ba2RhPt3Ga4", "space_group": "P-4m2", "property": "optical response and colour of a metal", "method": {"name": "r²SCAN", "program": "dft", "known_error": "In our tests on 21 metals, its reflectance near 633 nm missed the measured one by 4 percentage points in the median, but by 19 to 28 in copper, TiN and AuAl₂, and in an earlier test by 38 in VN."}, "notes": ["The spectrum is that of independent particles, without local fields or spin–orbit coupling. The free electrons' damping isn't calculated, but taken as 0.1 eV. The transitions between bands are smeared by 0.1 eV, and their lifetimes, which would smooth peaks and dips, are left out.", "A reflectance is a flat surface's at normal incidence, and the colour is that of its mirror reflection in daylight. They and ε are means over polarisations. The film is free-standing and has that mean ε, and the sunlight is AM1.5G. The sphere is far smaller than the wavelength, and a value for a range is a mean over photon energy.", "The lowest plasmon is taken as the first energy at which ε₁ rises through zero with an ε₂ under 2, or under 5 if that zero is sharp. The strongest peak of energy loss can lie far higher. Over 8 eV ε₁ often grazes zero, so the plasmon can be many eV wide, and another zero could have counted. Its energy hasn't been tested against measurement."], "values": {"unscreened_plasma_energy_of_free_electrons_eV": 3.66, "least_unscreened_plasma_energy_over_polarisations_eV": 2.74, "polarisation_of_plasmon_and_onset": "across c", "lowest_plasmon_eV": 11.97, "interband_onset_eV": null, "reflectance_percent": {"450 nm": 49, "550 nm": 56, "633 nm": 61, "650 nm": 62}, "permittivity_at_633_nm": {"ε1": -7.4, "ε2": 15}, "interband_ε2": {"0.5 eV": 80, "0.75 eV": 61, "1 eV": 44, "1.25 eV": 32, "1.5 eV": 22, "2 eV": 14, "3 eV": 8.5, "5 eV": 5.6}, "plasmonic_quality_−ε1/ε2_at_633_nm": 0.5, "colour_CIELAB": {"L*": 80, "a*": 2, "b*": 7, "C*": 8}, "sunlight_absorbed_by_an_opaque_piece_percent": 38, "daylight_through_a_10_nm_film_percent": 33, "width_of_hyperbolic_range_eV": 0.0, "absorption_of_a_small_sphere_in_water_um2_per_um3": {"400 to 700 nm": 24, "700 to 1350 nm": 5.0}, "mean_interband_ε2_from_800_to_2500_nm": 46}, "structure": {"cell": {"a": 4.415, "c": 10.612}, "sites": [["Ba", "2g", 0, 0.5, 0.246], ["Rh", "1a", 0, 0, 0], ["Pt", "1b", 0.5, 0.5, 0], ["Pt", "2g", 0, 0.5, 0.626], ["Ga", "1c", 0.5, 0.5, 0.5], ["Ga", "1d", 0, 0, 0.5], ["Ga", "2g", 0, 0.5, 0.8819]], "relaxed_in": "r²SCAN", "starting_structure": "a calculated one from the Alexandria database"}, "ground_state": {"method": "r²SCAN", "program": "dft", "energy_above_hull_meV_per_atom": 40, "magnetic_order": "none"}, "notes_on_the_results": {"notes": ["The free electrons' plasma energy is 3.66 eV (4.0 across c and 2.7 along c). The plasmon is given for light polarised across c, where the crystal conducts best. That polarisation's ε₁ first rises through zero at 5.45 eV, but with an ε₂ of 4.0 that is too damped to count as a plasmon. With such a loss a zero counts only if its width is under a fifth of its energy, and this one's width is 3.00 eV. The lowest zero that is sharp, or has little loss, is the plasmon at 11.97 eV.", "Up to 8 eV, the mean ε₂ of the transitions between bands has a local peak of 80 at 0.5 eV. For light polarised across c, the ε₂ of the transitions between bands is already over 1 at 0.3 eV, the lowest energy that is looked at, so no onset is given. A clear window, in which it stays under 1 just above the plasmon, is looked for only where the plasmon lies under 5 eV.", "At 633 nm, depending on the polarisation, it reflects 59% across c and 65% along c, a contrast of 6 points.", "The absorption of a small sphere of it in water has no strong, clear peak between 0.5 and 5 eV, but rises to 73 μm² per μm³ by 5 eV. The sphere's plasmon needs ε₁ near −3.5 and a small ε₂.", "From 5.47 eV to 7.02 eV, ε₁ is negative for one polarisation and positive for another, and that is the widest of several such stretches. But to count as hyperbolic it has to be larger in size than ε₂ in both, and no such range is 0.05 eV wide. Within that stretch it comes nearest at 5.96 eV, where ε is 0.92 + 4.1i across c and −1.2 + 4.9i along c."]}, "run_times": {"this_property": ["r²SCAN single point with independent-particle optics (10 atoms, 294 k-points, 147-point k-mesh for the optics, 164 bands, k·p interpolation between the k-points): 2.2 min on 4 vCPUs (AMD EPYC)."]}}